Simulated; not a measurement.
{"formula": "Hf3Co6Al2", "space_group": "Im-3m", "property": "relaxed structure and formation energy", "method": {"name": "r²SCAN", "program": "dft", "known_error": "On magnetic metals in our tests, it missed measured formation enthalpies by 0.08 eV per atom and volumes by 2% on average. Its competing phases and elements may have used any of our builds. Put on one zero, their energies agreed within 0.13 meV per atom in nine of ten, but about one magnetic run in fifty ended in another state."}, "notes": ["A learned potential took the relaxation's first steps, and DFT finished it. No distortion of lower symmetry was looked for, except any that an order of spins or orbitals brings, so the crystal may be unstable against one.", "The values with spin–orbit coupling rest on a further run, with no atom moved and the spins started along c. All the others leave it out.", "The hull is built from a list of measured and predicted phases of these elements, in the same method. Most of those were relaxed by a learned potential and then loosely by DFT, which in a few left the potential's cell as it was.", "In our tests the cohesive energies of 22 transition metals missed by 0.4 eV per atom on average, and a compound carries its elements' errors in proportion.", "The states at the Fermi level are averaged over about 0.1 eV.", "The formation energy is relative to hcp Hf, ferromagnetic fcc Co (lower in r²SCAN than its usual form) and fcc Al.", "Our list of phases has no other structure of this formula, so none was compared.", "r²SCAN puts the magnetic metals Cr, Fe and Co too low in energy beside many of their compounds, so one that has been made can seem unstable, most of all where that element is among its competing phases. In our tests, the formation energies of CoSb, Co₂P, Zr₂Co, HfCo₂, FeGe, FeSi and Cr₃Si lay about 0.1 to 0.2 eV per atom above measured ones, but those of Pt's alloys with Cr or Fe (CrPt₃, FePt, FePt₃ and Fe₃Pt) lay about as far below.", "r²SCAN can give a metal moments that are too large, or that the real one lacks, and can choose the wrong order."], "values": {"formation_energy_eV_per_atom": -0.363, "energy_above_hull_meV_per_atom": 121, "cohesive_energy_eV_per_atom": 5.33, "band_gap_eV": 0.0, "states_at_fermi_level_per_eV_per_atom": 1.01, "unenhanced_sommerfeld_coefficient_mJ_per_K2_per_mol_of_atoms": 2.38, "density_g_per_cm3": 10.18, "volume_Å3_per_atom": 13.98, "magnetic_order": "ferromagnetic", "kind_of_order_is_decided_in_this_method": true, "net_moment_μB_per_formula_unit": 4.56, "formation_energy_with_spin_orbit_eV_per_atom": -0.367, "band_gap_with_spin_orbit_eV": 0.0, "states_at_fermi_level_with_spin_orbit_per_eV_per_atom": 0.98, "dimensions_of_bonding": 3, "is_polar": false, "nearest_neighbours_Å": {"Co–Al": 2.4, "Hf–Co": 2.63}, "neighbours": {"Hf": "8 Co (4 at 2.63 and 4 at 2.96 Å), 4 Al at 3.02 Å and 4 Hf at 3.43 Å", "Co": "2 Al at 2.40 Å, 6 Co (4 at 2.46 and 2 at 2.67 Å) and 4 Hf (2 at 2.63 and 2 at 2.96 Å)", "Al": "6 Co at 2.40 Å and 6 Hf at 3.02 Å [icosahedron]"}, "lowest_mixture_of_other_formulas": [{"formula": "Co2HfAl", "space_group": "Fm-3m", "share_of_atoms": 0.727, "formation_energy_eV_per_atom": -0.554, "structure_is_from": "the Materials Project"}, {"formula": "Hf6Co23", "space_group": "Fm-3m", "share_of_atoms": 0.155, "formation_energy_eV_per_atom": -0.211, "structure_is_from": "the Materials Project"}, {"formula": "HfCo", "space_group": "Pm-3m", "share_of_atoms": 0.118, "formation_energy_eV_per_atom": -0.412, "structure_is_from": "the Materials Project"}], "energy_above_that_mixture_meV_per_atom": 121}, "structure": {"cell": {"a": 8.504}, "sites": [["Hf", "12e", 0.2849, 0, 0], ["Co", "24h", 0, 0.3428, 0.3428], ["Al", "8c", 0.25, 0.25, 0.25]], "relaxed_in": "r²SCAN", "before_relaxation": {"source": "a calculated one from the Alexandria database", "space_group": "Im-3m", "cell": {"a": 8.515}, "sites": [["Hf", "12e", 0.2867, 0, 0], ["Co", "24h", 0, 0.3475, 0.3475], ["Al", "8c", 0.25, 0.25, 0.25]]}}, "run_times": {"relaxation_and_ground_state": ["The learned potential PET-OMat, first guess at the structure, which DFT may not use (22 atoms): 11 s on 4 vCPUs (AMD EPYC).", "r²SCAN single point, 3 runs (22 atoms): from 8 s (6×6×6 k-mesh, light settings) to 18 s (256 k-points) on 4 vCPUs (AMD EPYC), summing to 37 s.", "r²SCAN single point, 15 runs (spin-polarised): from 6 s (22 atoms, 6×6×6 k-mesh, light settings) to 2.9 min (88 atoms, 72 k-points) on 16 vCPUs (AMD EPYC), summing to 9.5 min.", "r²SCAN relaxation, 5 runs: from 6 s (22 atoms, 5×5×5 k-mesh, 6 steps) to 4.8 min (88 atoms, 30 k-points, spin-polarised, 9 steps) on 16 vCPUs (AMD EPYC), summing to 5.9 min.", "r²SCAN single point with band energies (22 atoms, 256 k-points, bands at 47 k-points, spin-polarised): 19 s on 16 vCPUs (AMD EPYC).", "r²SCAN single point with density of states (22 atoms, 4×4×4 k-mesh, 8×8×8 k-mesh for the density of states, spin-polarised): 11 s on 16 vCPUs (AMD EPYC).", "r²SCAN+SOC single point with density of states (22 atoms, 4×4×4 k-mesh, 8×8×8 k-mesh for the density of states): 65 s on 16 vCPUs (AMD EPYC).", "Together these used 4.6 vCPU-hours."]}}